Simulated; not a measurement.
{"formula": "Rb3CuCd2F9", "space_group": "C2/m", "property": "relaxed structure and formation energy", "method": {"name": "r²SCAN", "program": "dft", "known_error": "On oxides and halides in our tests, it missed measured formation enthalpies by 0.07 eV per atom and volumes by 1% on average. Its competing phases and elements may have used any of our builds. Put on one zero, their energies agreed within 0.13 meV per atom in nine of ten, but about one magnetic run in fifty ended in another state."}, "notes": ["A learned potential took the relaxation's first steps, and DFT finished it. No distortion of lower symmetry was looked for, except any that an order of spins or orbitals brings, so the crystal may be unstable against one.", "The hull is built from a list of measured and predicted phases of these elements, in the same method. Most of those were relaxed by a learned potential and then loosely by DFT, which in a few left the potential's cell as it was.", "In our tests the cohesive energies of 22 transition metals missed by 0.4 eV per atom on average, and a compound carries its elements' errors in proportion.", "A label such as Rb1 counts that element's sites, in the structure's order.", "The formation energy is relative to bcc Rb, fcc Cu, hcp Cd and F₂ molecules.", "Our list of phases has no other structure of this formula, so none was compared.", "Its gap is called direct or indirect in the zone of the magnetic cell, which is twice as large as the crystal's primitive cell and folds its bands.", "r²SCAN can choose the wrong magnetic order, or give one to a crystal that really has none."], "caution": "Some of these results are doubtful; see the notes after them.", "values": {"formation_energy_eV_per_atom": -2.589, "energy_above_hull_meV_per_atom": 12, "cohesive_energy_eV_per_atom": 3.67, "band_gap_eV": 0.95, "gap_is_direct": true, "least_direct_gap_eV": 0.95, "density_g_per_cm3": 4.98, "volume_Å3_per_atom": 15.92, "magnetic_order": "antiferromagnetic", "kind_of_order_is_decided_in_this_method": true, "net_moment_μB_per_formula_unit": 0.0, "dimensions_of_bonding": 3, "is_polar": false, "nearest_neighbours_Å": {"Cu–F": 1.9, "Cd–F": 2.2, "Rb–F": 2.96}, "neighbours": {"Rb1 and Rb2": "12 F at 2.96 to 3.20 Å [RbF₁₂ cuboctahedron]", "Cu": "6 F (2 at 1.90 and 4 at 2.10 Å) [CuF₆ octahedron, uneven bonds]", "Cd": "6 F (3 at 2.20, 2 at 2.21 and 1 at 2.26 Å) [CdF₆ octahedron]", "F1 and F2": "2 Cd at 2.20 to 2.21 Å (180° apart) and 4 Rb at 3.03 to 3.06 Å", "F3 and F4": "1 Cu at 1.90 to 2.10 Å, 1 Cd at 2.20 to 2.26 Å (Cu–F–Cd 173 to 177°) and 4 Rb at 2.96 to 3.20 Å"}, "shortest_distances_of_other_pairs_Å": {"Rb–Cd": 3.64, "Rb–Cu": 3.71}, "lowest_mixture_of_other_formulas": [{"formula": "RbCdF3", "space_group": "Pm-3m", "share_of_atoms": 0.667, "formation_energy_eV_per_atom": -2.712, "structure_is_from": "the Materials Project"}, {"formula": "RbCuF3", "space_group": "I4/mcm", "share_of_atoms": 0.333, "formation_energy_eV_per_atom": -2.38, "structure_is_from": "the Materials Project"}], "energy_above_that_mixture_meV_per_atom": 12}, "structure": {"cell": {"a": 10.454, "b": 6.128, "c": 7.458, "beta": 91.44}, "sites": [["Rb", "2a", 0, 0, 0], ["Rb", "4i", 0.3369, 0, 0.3326], ["Cu", "2c", 0, 0, 0.5], ["Cd", "4i", 0.33, 0, 0.821], ["F", "2b", 0, 0.5, 0], ["F", "4e", 0.25, 0.25, 0], ["F", "4i", 0.1443, 0, 0.6594], ["F", "8j", 0.0876, 0.2424, 0.3461]], "relaxed_in": "r²SCAN", "before_relaxation": {"source": "a calculated one from the Alexandria database", "space_group": "P-3m1", "cell": {"a": 6.181, "c": 7.593}, "sites": [["Rb", "1a", 0, 0, 0], ["Rb", "2d", "1/3", "2/3", 0.3339], ["Cu", "1b", 0, 0, 0.5], ["Cd", "2d", "1/3", "2/3", 0.8212], ["F", "3e", 0.5, 0, 0], ["F", "6i", 0.1585, 0.8415, 0.655]]}}, "notes_on_the_results": {"notes": ["The crystal's relaxation began in space group P-3m1 with 15 atoms in the primitive cell, and didn't keep that symmetry.", "Through its 6 F, Cu shares corners with 6 Cd. Through its 6 F, Cd shares corners with 3 Cu and 3 Cd (Cd–F–Cd 180°). That count leaves out Rb.", "Without a U, the gap in r²SCAN of a compound with moments on an open d shell can be several times too narrow."]}, "run_times": {"relaxation_and_ground_state": ["The learned potential PET-MAD, first guess at the structure, which DFT may not use (15 atoms): 6 s on 4 vCPUs (AMD EPYC).", "r²SCAN single point, 4 runs (15 atoms): from 13 s (144 k-points, light settings) to 22 s (144 k-points, spin-polarised, light settings) on 4 vCPUs (Intel Xeon), summing to 66 s.", "r²SCAN single point, 10 runs (spin-polarised): from 9 s (15 atoms, 100 k-points, light settings) to 33 s (30 atoms, 72 k-points, light settings) on 16 vCPUs (Intel Xeon), summing to 2.9 min.", "r²SCAN relaxation, 3 runs (spin-polarised): from 12 s (15 atoms, 144 k-points, 4 steps) to 62 s (30 atoms, 45 k-points, 8 steps) on 16 vCPUs (Intel Xeon), summing to 93 s.", "r²SCAN single point with band energies, 3 runs (30 atoms, 72 k-points, spin-polarised): from 35 s (bands at 10 k-points) to 46 s (bands at 90 k-points) on 16 vCPUs, summing to 2.1 min.", "Together these used 1.8 vCPU-hours."]}}